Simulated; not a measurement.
{"formula": "Y4RhZn2Al", "space_group": "R-3m", "property": "surface energy and work function", "of": {"face": "(0 1 -1 2)", "termination": "Zn, with Y at 0.94 Å beneath it as cut"}, "method": {"name": "r²SCAN on a slab", "program": "dft", "known_error": "In our r²SCAN tests, work functions were 0.2 eV too low on average and up to 0.7 (37 faces of 16 crystals), and five elements' mean surface energies within 21% of measurement; compounds' are untested."}, "notes": ["The surface stress is rough: in our test on one face of a metal, it went from 0.8 to 1.9 N/m with the mesh and the thickness.", "The cut parts a slightly buckled plane of atoms, and a face that ends in the whole plane can have very different values.", "The cut breaks 18.5 Y–Zn (2.98 to 3.16 Å), 9.3 Y–Y (3.42 to 3.52 Å), 4.6 Y–Al (3.11 Å) and 4.6 Y–Rh (3.03 Å) bonds per nm², for the two new faces together.", "The slab is bare and stoichiometric. A learned potential (PET-OMat) chose its cut and starting positions, from which r²SCAN relaxed it. A reconstruction may have been missed, and no other thickness was tried."], "values": {"surface_energy_J_per_m2": 1.2, "work_function_eV": 3.05, "tensile_surface_stress_averaged_over_directions_N_per_m": 2.1, "outer_atoms_move_out_from_slab_middle_A": {"Zn": -0.26}}, "structure": {"cell": {"a": 5.004, "c": 24.413}, "sites": [["Y", "6c", 0, 0, 0.1193], ["Y", "6c", 0, 0, 0.3706], ["Rh", "3a", 0, 0, 0], ["Zn", "6c", 0, 0, 0.2439], ["Al", "3b", 0, 0, 0.5]], "relaxed_in": "r²SCAN", "starting_structure": "a calculated one from the Alexandria database", "slab": {"atoms": 24, "thickness_A": 12.3, "surface_cell": {"a": 5.0, "b": 8.64, "gamma": 90.0}}}, "ground_state": {"method": "r²SCAN", "program": "dft", "energy_above_hull_meV_per_atom": 28, "magnetic_order": "none"}, "run_times": {"this_property": ["The learned potential PET-OMat, first guess at the structure, which DFT may not use (8 atoms): 9 s on 4 vCPUs (AMD EPYC).", "The learned potential PET-OMat, screening and relaxations of candidate slabs, 4 runs (at most 112 atoms): from 23 s (1 face) to 3.6 min (14 faces) on 16 vCPUs, summing to 5.2 min.", "r²SCAN relaxation in a fixed cell, 5 runs (cell with vacuum, 5 steps): from 25 s (16 atoms, 64 k-points) to 93 s (24 atoms, 64 k-points) on 16 vCPUs (Intel Xeon), summing to 5.6 min.", "r²SCAN single point, 9 runs: from 17 s (16 atoms, 121 k-points, cell with vacuum) to 1.8 min (48 atoms, 44 k-points, cell with vacuum) on 16 vCPUs (Intel Xeon), summing to 9.1 min.", "r²SCAN single point (8 atoms, 968 k-points): 48 s on 4 vCPUs (Intel Xeon).", "Together these used 5.4 vCPU-hours.", "These runs were for 5 cuts of its faces together."]}}